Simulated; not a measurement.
{"formula": "ScSbO3", "space_group": "R3m", "property": "refractive index and optical absorption", "method": {"name": "r²SCAN by independent particles, moved to HSE06's gap, without excitons, local fields, phonons or spin–orbit coupling", "program": "dft", "known_error": "In our tests on 54 crystals with direct gaps over 1.2 eV, it missed the refractive index measured below the gap by 3% on average, while Abbe numbers were about a quarter too high, and absorption near the edge was often only half the measured."}, "notes": ["Local fields, which are strong in a molecule or a molecular ion, would lower the index most along its bonds, and can halve the birefringence.", "Coordinates of k are in the reciprocal axes of the conventional cell.", "The remaining notes are on the crystal's structure and ground state.", "The gap in r²SCAN is typically 20 to 30% too narrow, by our tests."], "values": {"refractive_index_at_long_wavelengths": 2.07, "electronic_permittivity": 4.29, "refractive_index_at_589_nm": 2.13, "refractive_index_at_589_nm_by_polarisation": {"across c": 2.16, "along c": 2.06}, "birefringence_at_long_wavelengths": 0.086, "birefringence_at_589_nm": 0.103, "abbe_number": 26, "onset_of_direct_absorption_at_1_per_μm_eV": 4.75, "onset_above_band_gap_eV": 0.07, "onset_of_direct_absorption_at_10_per_μm_eV": 4.87, "direct_absorption_at_589_nm_per_μm": 0, "efficiency_of_an_ideal_solar_cell_0.5_μm_thick_by_direct_absorption_percent": 0.0}, "structure": {"cell": {"a": 5.857, "c": 7.466}, "sites": [["Sc", "3a", 0, 0, 0], ["Sb", "3a", 0, 0, 0.3939], ["O", "9b", 0.182, 0.818, 0.8879]], "relaxed_in": "r²SCAN", "starting_structure": "a calculated one from the Alexandria database"}, "ground_state": {"method": "r²SCAN", "program": "dft", "energy_above_hull_meV_per_atom": 67, "magnetic_order": "none"}, "notes_on_the_results": {"notes": ["Every transition is moved up by 0.73 eV, which makes the least direct gap 4.75 eV, as in HSE06. The band gap in HSE06 is 4.68 eV, and without phonons nothing is absorbed between the two.", "The transition across r²SCAN's least direct gap, at the zone-boundary point k = (0.5, 0, 0.5), is allowed: its Kane energy 2|p|²/m is 2.31 eV, as a mean over polarisations (2.7 across c and 1.6 along c).", "Up to 12 eV, the mean ε₂, smoothed by 0.1 eV, has peaks of 6.6 at 6.3 eV, 7.6 at 7.2 eV, 7.7 at 8.4 eV and 6.0 at 9.5 eV.", "The onsets share the error of HSE06's gap. In our tests on crystals other than halides to which it gave 4 to 6 eV, HSE06 missed 14 measured band gaps by 0.4 eV on average, nearly always too narrow, and 28 edges of absorption by as much, either way."]}, "run_times": {"this_property": ["HSE06 single point with band energies (5 atoms, 80 k-points, bands at 3 k-points): 11 s on 16 vCPUs (AMD EPYC).", "r²SCAN single point with independent-particle optics (5 atoms, 256 k-points, 44 bands, k·p interpolation between the k-points): 16 s on 4 vCPUs (AMD EPYC).", "r²SCAN single point with independent-particle optics (5 atoms, 256 k-points, 1 k-point for the optics, 15 empty bands): 6 s on 4 vCPUs (AMD EPYC).", "Together these used 4.4 vCPU-minutes."]}}